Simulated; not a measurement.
{"formula": "YCo3Ni2", "space_group": "P6/mmm", "property": "magnetic ground state among collinear orders", "method": {"name": "r²SCAN", "program": "dft", "known_error": "On metals of V to Ni other than oxides and halides in our tests, it told rightly whether a magnet has a net moment or is an antiferromagnet in 82 of 96, made strong magnets' net moments 14% too large on average, and gave moments to 13 of 22 that have no magnetic order. Its competing phases and elements may have used any of our builds. Put on one zero, their energies agreed within 0.13 meV per atom in nine of ten, but about one magnetic run in fifty ended in another state."}, "notes": ["The moments are spins alone, and a site's is that within a sphere whose radius is about 0.4 of its atom's shortest bond.", "Moments that are too large can reverse the polarisation's sign, as they do in iron.", "r²SCAN puts the magnetic metals Cr, Fe and Co too low in energy beside many of their compounds, so one that has been made can seem unstable, most of all where that element is among its competing phases.", "In our tests r²SCAN made most magnetic metals' net moments too large, a few by over half. A weak moment can be several times too large, and even a large one may not be real."], "caution": "Some of these results are doubtful; see the notes after them.", "values": {"magnetic_order": "ferromagnetic", "kind_of_order_is_decided_in_this_method": true, "net_moment_μB_per_formula_unit": 5.78, "magnetisation_T": 0.82, "site_moments_μB": {"Y": -0.19, "Co": 1.87, "Ni": 0.59}, "spin_polarisation_at_fermi_level_percent": -68, "list_of_orders": [{"order": "parallel spins", "energy_meV_per_magnetic_atom": 0}, {"order": "spins opposed in none of the Co–Co pairs at 2.43 Å, none of the Co–Ni pairs at 2.44 Å and half of the Co–Co pairs at 4.00 Å (0.6 μB on only half of the Ni)", "energy_meV_per_magnetic_atom": 29}, {"order": "spins opposed in none of the Co–Co pairs at 2.43 Å and all at 4.00 Å (no moment on Ni)", "energy_meV_per_magnetic_atom": 46}]}, "structure": {"cell": {"a": 4.862, "c": 3.995}, "sites": [["Y", "1a", 0, 0, 0], ["Co", "3g", 0.5, 0, 0.5], ["Ni", "2c", "1/3", "2/3", 0]], "relaxed_in": "r²SCAN", "starting_structure": "a calculated one from the Materials Project"}, "ground_state": {"method": "r²SCAN", "program": "dft", "energy_above_hull_meV_per_atom": 49}, "notes_on_the_results": {"notes": ["By their coarse meshes of k-points, the list's energies can be several meV off.", "The polarisation is averaged over about 0.1 eV, and is negative since it favours the minority spin.", "This is the lowest state found from 11 collinear starts. The list's distances and energies, per Co or Ni atom, are from rougher runs with fewer k-points, on the structure relaxed from parallel spins. With the two compared states relaxed and with the full k-points, the best other state (spins opposed in none of the Co–Co pairs at 2.43 Å, half of Co–Ni at 2.44 Å and all of Co–Co at 4.00 Å) lies 26 meV per Co or Ni atom higher. The list leaves out further states, from +71 up.", "The best other state, which lay at +46 meV per Co or Ni atom in the rougher runs, has relaxed into a structure that differs from the ground state's by a strain of up to 1.0% and shifts of up to 0.11 Å. A start with parallel spins that is relaxed from there reaches no clearly lower form."]}}